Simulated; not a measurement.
{"material": "amorphous SiO₂/largely crystalline HfO₂ with an oxide layer of 50% Ga and 50% Lu", "family": "dipole layers between amorphous silica and largely crystalline hafnia", "design": {"dopant": "Ga", "codopant": "Lu", "share": 50}, "added_cations_1e14_per_cm2": {"Ga": 3.63, "Lu": 3.63}, "method": "Learned potentials made this structure. NEP89 quenched the two films, and PET-MAD relaxed them, and then, with every mass set to 25 u, melted the middle of the stack at 5000 K, held it at 3200 K for 4.5 ps, cooled it to 1400 K in 9 ps and then to 100 K, and relaxed it. r²SCAN at 500 eV (PAW, Γ point, dipole correction) then relaxed it for up to 12 steps, towards 0.12 eV/Å. Atoms tagged 0 stayed where the potentials put them, and those tagged 2 moved as one body. The undoped stacks' and crystalline oxides' values were calculated beforehand in the DFT code, with the same PAW files. A threshold shift is the vacuum step of a blank, which is the same stack with a layer of HfO₂, less this stack's.", "check_against_measurements": "This method missed its check: for six elements, differences between mean shifts were 0.32 V off, where 0.25 was allowed and predicting no change gives 0.44. That supports a large change's direction, and not its size. The other quantities are unchecked. No measured shift was compared for Ga. No measured shift was compared for Lu.", "limits": "There is no silicon channel, gate metal or fixed charge, and the layer was put at the interface by hand. The potentials have no explicit long-range electrostatics. PET-MAD's energies favour large dipoles more than r²SCAN's do, so it probably exaggerates differences between layers. The slab's free faces can set its gap. The melt's height is fixed by an assumed volume for each oxide, which the added thickness mostly repeats.", "note": "This is one small glass. Its step scatters from glass to glass by 0.6 to 1.2 V, depending on the layer, so only the mean of many is a prediction. A state's shares are as the DFT code divides it among the atoms, and another division would give other shares.", "zero_of_the_shifts": "The blank only adds HfO₂ to HfO₂, which should shift nothing, yet its vacuum step lies 0.26 ± 0.05 V from that of the stack with no layer, for an unknown cause. So the zero of these shifts is unsure by about that much, and those from the blank were mostly more negative than the measured ones.", "threshold_shift_of_all_cells_V": {"mean": 0.022, "standard_error": 0.071, "cells": 127, "mean_from_the_stack_with_no_layer": 0.288}, "r2SCAN": {"vacuum_step_hafnia_less_silica_eV": -0.268, "slab_gap_eV": 3.983, "highest_filled_state_shares": {"O": 0.95, "Si": 0.0, "Hf": 0.05, "Ga": 0.0, "Lu": 0.0}, "lowest_empty_state_shares": {"O": 0.62, "Si": 0.07, "Hf": 0.07, "Ga": 0.1, "Lu": 0.14}, "threshold_shift_V": -1.276, "largest_force_left_eV_per_angstrom": 0.072, "dopants": {"Ga": {"effective_coordination_number": 3.93, "oxygen_bond_angstrom": 1.845, "share_of_its_oxygens_on_Si": 0.27, "share_of_its_oxygens_on_Hf": 0.73}, "Lu": {"effective_coordination_number": 4.87, "oxygen_bond_angstrom": 2.189, "share_of_its_oxygens_on_Si": 0.5, "share_of_its_oxygens_on_Hf": 0.55}}, "Si_O_Si_bridges": 40, "oxygens_on_one_Si": 16, "O_O_bonds": 0}, "structure_from_the_learned_potentials": {"cell_angstrom": [10.5, 10.5, 29.0], "elements": "O Si Si Si O O O Si O O O O O O O Si O O Si Si O O Si O O Si O O Si O Si O Si O Si O O O Si O O O O O Si Si O O O Si O O O O Si O O Si O O O O O Si O Si O Si Si Si O O O O O Hf O Hf O O Hf Hf Hf Hf Hf O O O Hf O O O O Hf O Hf O O O O O O O O O O O O O Hf O Hf Hf O Hf Hf O O O O Hf Hf O O O Hf O O Hf O Hf Hf Hf O O O Hf O O O O Hf O O O Ga O Lu O O Lu O O O O O Lu Lu O Ga O O Ga Ga", "tags": "11101010011010101100010010001110100001111110111101101010100001010011101011112111111121212122222122121222122212212221111121112221112222112212212111111111111111111111", "positions_angstrom": [[3.775, 7.169, 11.939], [6.348, 9.954, 10.245], [5.414, 7.394, 11.888], [6.634, 8.382, 7.512], [5.496, 5.104, 19.396], [3.826, 2.789, 8.827], [7.633, 0.023, 11.036], [9.465, 2.589, 8.279], [0.504, 2.255, 7.816], [8.257, 7.52, 13.416], [1.744, 6.478, 10.168], [0.215, 10.23, 7.773], [5.67, 7.753, 13.512], [9.564, 5.928, 6.092], [5.384, 0.739, 9.931], [0.152, 10.073, 6.138], [9.974, 2.954, 14.561], [2.491, 2.367, 15.439], [8.408, 1.641, 5.843], [4.251, 2.934, 7.287], [5.741, 6.997, 7.514], [3.417, 1.918, 11.19], [5.97, 5.375, 7.434], [7.142, 5.053, 6.371], [7.577, 4.08, 14.24], [5.689, 0.572, 6.105], [8.088, 7.968, 6.968], [10.138, 7.206, 8.402], [10.038, 3.763, 10.751], [1.321, 1.61, 12.61], [5.591, 4.878, 10.277], [8.391, 1.663, 7.477], [4.618, 2.164, 10.136], [6.766, 9.087, 8.954], [2.854, 0.858, 6.15], [1.548, 0.157, 5.478], [4.211, 0.313, 5.435], [1.303, 0.828, 10.005], [0.124, 6.667, 9.88], [1.538, 8.848, 13.14], [6.154, 6.072, 11.293], [7.089, 9.927, 13.524], [4.047, 5.346, 10.087], [4.683, 4.481, 6.988], [7.144, 8.422, 14.124], [1.815, 1.909, 11.101], [8.192, 1.719, 13.042], [9.302, 2.584, 9.891], [3.076, 2.492, 6.225], [3.423, 1.065, 15.903], [9.946, 5.207, 10.095], [6.43, 4.784, 8.87], [10.117, 7.611, 11.072], [9.149, 4.119, 7.883], [3.855, 6.751, 16.921], [2.651, 0.53, 7.761], [5.608, 8.814, 11.158], [9.586, 7.378, 6.869], [9.504, 0.503, 5.444], [8.792, 3.213, 5.444], [6.974, 1.133, 5.254], [5.596, 3.32, 10.769], [6.045, 9.573, 6.599], [8.695, 3.191, 13.564], [5.433, 1.809, 7.141], [8.686, 4.574, 6.389], [9.605, 9.947, 12.721], [8.153, 0.19, 12.568], [2.919, 5.896, 11.139], [1.196, 0.878, 8.394], [2.954, 0.731, 17.426], [10.424, 8.464, 5.972], [0.492, 0.278, 15.066], [3.058, 10.139, 15.1], [3.158, 3.243, 18.212], [8.291, 9.299, 17.314], [10.128, 1.237, 21.931], [9.273, 6.122, 18.505], [8.196, 7.199, 20.068], [8.307, 2.21, 20.143], [3.133, 1.384, 19.346], [10.195, 3.354, 19.568], [6.357, 7.093, 19.229], [6.828, 0.009, 19.915], [6.628, 5.016, 23.319], [10.305, 10.242, 17.382], [4.879, 8.968, 23.684], [1.492, 2.533, 20.14], [4.879, 7.6, 22.213], [6.738, 3.454, 17.227], [3.123, 3.766, 21.734], [6.627, 6.484, 21.925], [10.131, 3.766, 21.736], [10.127, 5.015, 23.322], [3.125, 1.237, 21.928], [0.19, 9.288, 19.408], [4.875, 3.719, 23.684], [1.38, 8.965, 23.685], [7.324, 8.448, 15.705], [10.126, 6.485, 21.929], [4.525, 10.391, 19.768], [1.38, 3.718, 23.696], [1.377, 0.908, 23.746], [8.377, 0.911, 23.745], [2.815, 7.472, 15.778], [8.374, 6.163, 23.743], [6.634, 3.764, 21.736], [4.878, 0.909, 23.738], [0.4, 5.118, 19.158], [4.878, 2.35, 22.212], [6.635, 9.013, 21.73], [1.284, 9.233, 16.213], [1.377, 7.6, 22.211], [1.376, 6.162, 23.743], [8.378, 7.602, 22.211], [10.201, 7.697, 13.036], [4.704, 2.718, 20.109], [0.245, 5.866, 13.636], [4.455, 7.951, 17.842], [9.715, 8.01, 18.01], [10.128, 10.262, 23.316], [3.242, 8.762, 19.463], [7.309, 6.464, 17.675], [4.663, 7.523, 20.232], [3.129, 6.486, 21.929], [6.63, 10.265, 23.315], [10.13, 9.014, 21.729], [6.36, 1.399, 18.606], [6.71, 3.353, 19.347], [8.733, 10.117, 19.434], [1.377, 2.353, 22.22], [8.38, 2.354, 22.218], [3.127, 10.261, 23.315], [8.383, 3.72, 23.695], [0.301, 2.797, 17.656], [8.386, 4.458, 19.237], [3.126, 5.014, 23.32], [6.631, 1.236, 21.926], [7.932, 0.683, 16.459], [4.879, 6.162, 23.746], [8.381, 8.968, 23.686], [3.576, 4.615, 19.594], [3.127, 9.013, 21.728], [1.42, 7.82, 20.176], [4.972, 5.961, 16.062], [0.158, 6.037, 15.523], [1.121, 3.338, 10.776], [3.428, 8.316, 14.01], [4.996, 1.34, 15.729], [9.472, 3.816, 12.244], [1.35, 3.886, 13.735], [6.689, 9.05, 18.542], [9.293, 5.482, 16.541], [1.556, 4.818, 15.69], [1.819, 8.702, 17.98], [2.576, 4.935, 12.353], [6.97, 5.181, 16.001], [9.855, 1.567, 16.237], [0.088, 7.907, 15.294], [6.407, 1.687, 16.758], [1.79, 10.446, 19.788], [3.096, 5.824, 18.077], [1.894, 3.492, 16.898], [0.771, 0.037, 13.317]]}, "structure_after_r2SCAN": {"cell_angstrom": [10.5, 10.5, 29.0], "elements": "O Si Si Si O O O Si O O O O O O O Si O O Si Si O O Si O O Si O O Si O Si O Si O Si O O O Si O O O O O Si Si O O O Si O O O O Si O O Si O O O O O Si O Si O Si Si Si O O O O O Hf O Hf O O Hf Hf Hf Hf Hf O O O Hf O O O O Hf O Hf O O O O O O O O O O O O O Hf O Hf Hf O Hf Hf O O O O Hf Hf O O O Hf O O Hf O Hf Hf Hf O O O Hf O O O O Hf O O O Ga O Lu O O Lu O O O O O Lu Lu O Ga O O Ga Ga", "tags": "11101010011010101100010010001110100001111110111101101010100001010011101011112111111121212122222122121222122212212221111121112221112222112212212111111111111111111111", "positions_angstrom": [[3.652, 7.142, 11.88], [6.264, 9.933, 10.229], [5.28, 7.387, 11.851], [6.634, 8.382, 7.512], [5.071, 4.975, 19.338], [3.826, 2.789, 8.827], [7.525, 0.008, 11.034], [9.465, 2.589, 8.279], [0.504, 2.255, 7.816], [8.059, 7.535, 13.308], [1.68, 6.435, 10.131], [0.215, 10.23, 7.773], [5.492, 7.751, 13.468], [9.564, 5.928, 6.092], [5.293, 0.71, 9.909], [0.152, 10.073, 6.138], [9.747, 2.953, 14.557], [2.14, 2.379, 15.4], [8.408, 1.641, 5.843], [4.251, 2.934, 7.287], [5.741, 6.997, 7.514], [3.366, 1.946, 11.199], [5.97, 5.375, 7.434], [7.142, 5.053, 6.371], [7.347, 4.072, 14.112], [5.689, 0.572, 6.105], [8.088, 7.968, 6.968], [10.138, 7.206, 8.402], [9.977, 3.743, 10.749], [1.238, 1.573, 12.605], [5.538, 4.859, 10.267], [8.391, 1.663, 7.477], [4.578, 2.154, 10.15], [6.766, 9.087, 8.954], [2.854, 0.858, 6.15], [1.548, 0.157, 5.478], [4.211, 0.313, 5.435], [1.294, 0.816, 9.999], [0.068, 6.641, 9.879], [1.361, 8.793, 13.1], [6.06, 6.076, 11.268], [6.939, 9.925, 13.526], [3.97, 5.265, 10.103], [4.683, 4.481, 6.988], [6.958, 8.398, 14.075], [1.762, 1.901, 11.116], [8.028, 1.707, 13.017], [9.257, 2.563, 9.878], [3.076, 2.492, 6.225], [3.037, 1.045, 15.83], [9.878, 5.188, 10.096], [6.43, 4.784, 8.87], [10.034, 7.589, 11.044], [9.149, 4.119, 7.883], [3.465, 6.65, 16.849], [2.651, 0.53, 7.761], [5.491, 8.791, 11.101], [9.586, 7.378, 6.869], [9.504, 0.503, 5.444], [8.792, 3.213, 5.444], [6.974, 1.133, 5.254], [5.583, 3.299, 10.759], [6.045, 9.573, 6.599], [8.515, 3.189, 13.517], [5.433, 1.809, 7.141], [8.686, 4.574, 6.389], [9.466, 9.937, 12.703], [8.018, 0.172, 12.57], [2.822, 5.846, 11.131], [1.196, 0.878, 8.394], [2.487, 0.612, 17.311], [10.424, 8.464, 5.972], [0.226, 0.251, 15.026], [2.761, 10.129, 14.98], [2.705, 3.135, 18.191], [7.936, 9.242, 17.295], [9.656, 1.077, 21.866], [8.814, 6.011, 18.45], [7.727, 7.067, 19.993], [7.824, 2.058, 20.08], [2.68, 1.264, 19.276], [9.746, 3.242, 19.517], [5.887, 7.021, 19.123], [6.372, -0.083, 19.842], [6.156, 4.856, 23.254], [9.923, 10.149, 17.322], [4.408, 8.808, 23.619], [1.015, 2.363, 20.077], [4.408, 7.44, 22.148], [6.362, 3.387, 17.137], [2.652, 3.605, 21.668], [6.156, 6.323, 21.86], [9.66, 3.605, 21.671], [9.656, 4.854, 23.257], [2.654, 1.076, 21.863], [-0.244, 9.163, 19.377], [4.403, 3.558, 23.619], [0.909, 8.804, 23.62], [7.056, 8.335, 15.656], [9.655, 6.324, 21.864], [4.082, 10.256, 19.694], [0.908, 3.558, 23.631], [0.905, 0.747, 23.681], [7.906, 0.751, 23.68], [2.46, 7.465, 15.746], [7.903, 6.002, 23.678], [6.163, 3.603, 21.671], [4.407, 0.749, 23.673], [-0.05, 5.001, 19.107], [4.407, 2.19, 22.147], [6.164, 8.853, 21.665], [0.995, 9.2, 16.189], [0.906, 7.439, 22.146], [0.905, 6.001, 23.678], [7.907, 7.441, 22.146], [10.023, 7.685, 13.01], [4.245, 2.591, 20.047], [0.016, 5.848, 13.611], [4.09, 7.825, 17.787], [9.291, 7.896, 17.984], [9.656, 10.101, 23.251], [2.796, 8.617, 19.421], [6.85, 6.3, 17.622], [4.176, 7.325, 20.167], [2.658, 6.325, 21.864], [6.159, 10.104, 23.25], [9.658, 8.854, 21.664], [5.895, 1.305, 18.526], [6.27, 3.251, 19.281], [8.302, 10.011, 19.368], [0.906, 2.192, 22.155], [7.908, 2.194, 22.153], [2.655, 10.101, 23.25], [7.911, 3.559, 23.63], [-0.124, 2.721, 17.588], [7.959, 4.319, 19.173], [2.655, 4.853, 23.255], [6.16, 1.075, 21.86], [7.552, 0.615, 16.407], [4.408, 6.001, 23.681], [7.91, 8.808, 23.621], [3.166, 4.521, 19.558], [2.656, 8.853, 21.663], [0.958, 7.677, 20.119], [4.553, 5.897, 15.918], [-0.206, 6.03, 15.49], [1.058, 3.316, 10.762], [3.225, 8.254, 14.007], [4.603, 1.344, 15.684], [9.377, 3.773, 12.226], [1.15, 3.876, 13.769], [6.281, 8.965, 18.463], [8.886, 5.46, 16.448], [1.2, 4.83, 15.722], [1.399, 8.556, 17.944], [2.412, 4.937, 12.364], [6.589, 5.109, 15.888], [9.49, 1.476, 16.164], [-0.228, 7.902, 15.252], [6.038, 1.619, 16.696], [1.367, 10.307, 19.719], [2.716, 5.711, 17.996], [1.462, 3.463, 16.889], [0.648, 0.007, 13.308]]}, "run_times": ["melt and quench of 2 cells with the learned potential PET-MAD, 64 runs (164 atoms): 2,019 to 6,539 s each on 4 vCPUs (AMD EPYC, Intel Xeon).", "r²SCAN relaxation, 128 runs (164 atoms): 152 to 1,283 s each on 16 vCPUs (AMD EPYC, Intel Xeon).", "HSE06 single point, 3 runs (164 atoms): 629 to 732 s each on 16 vCPUs (AMD EPYC)."]}